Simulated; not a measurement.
{"formula": "CaLaNi10", "space_group": "Pmmm", "property": "electric field gradients and quadrupole couplings", "method": {"name": "r²SCAN", "program": "our DFT code", "known_error": "In our tests on 74 crystals, none a known magnet or with a U, 83 quadrupole couplings lay typically 10% from the measured ones, but small ones can be far off, and in four salts with nearly degenerate d orbitals Fe's Mössbauer splittings were mostly 1.6 to 3 times too large."}, "notes": ["The gradients are for atoms at rest. Vzz is the tensor's principal value of largest size. A coupling is the size of eQVzz/h, for the isotope's tabulated quadrupole moment Q (Stone, IAEA, INDC(NDS)-0833, 2021). A site's number counts its element's sites in the structure's order.", "The gradients are those of the magnetic state, whose order, uneven filling of the orbitals or slight distortion can give a site a gradient or an asymmetry that the structure's symmetry forbids. Where it makes a site's atoms differ, the largest is given. An NQR line leaves out the hyperfine field of that order, which would split it.", "The remaining notes are on the crystal's structure and ground state.", "r²SCAN can give a metal moments that are too large, or that the real one lacks, and can choose the wrong order."], "caution": "Some of these results are doubtful; see the notes after them.", "values": {"sites": {"Ca": {"Vzz_1e21_V_per_m2": 2.49, "asymmetry": 0.0, "isotope": "43Ca", "quadrupole_coupling_size_MHz": 2.46, "highest_NQR_line_MHz": 0.527}, "La": {"Vzz_1e21_V_per_m2": 6.46, "asymmetry": 0.07, "Vzz_axis": "along a", "isotope": "139La", "quadrupole_coupling_size_MHz": 32.2, "highest_NQR_line_MHz": 6.89}, "Ni1": {"Vzz_1e21_V_per_m2": 2.41, "asymmetry": 0.73, "isotope": "61Ni", "quadrupole_coupling_size_MHz": 9.43, "highest_NQR_line_MHz": 5.12}, "Ni2": {"Vzz_1e21_V_per_m2": 1.12, "asymmetry": 0.66, "isotope": "61Ni", "quadrupole_coupling_size_MHz": 4.4, "highest_NQR_line_MHz": 2.35}, "Ni3": {"Vzz_1e21_V_per_m2": 0.33, "asymmetry": 0.37, "isotope": "61Ni", "quadrupole_coupling_size_MHz": 1.3, "highest_NQR_line_MHz": 0.667}, "Ni4": {"Vzz_1e21_V_per_m2": -0.46, "asymmetry": 0.02, "isotope": "61Ni", "quadrupole_coupling_size_MHz": 1.82, "highest_NQR_line_MHz": 0.909}, "Ni5": {"Vzz_1e21_V_per_m2": 1.75, "asymmetry": 0.57, "isotope": "61Ni", "quadrupole_coupling_size_MHz": 6.84, "highest_NQR_line_MHz": 3.61}}}, "structure": {"cell": {"a": 3.918, "b": 4.92, "c": 8.522}, "sites": [["Ca", "1a", 0, 0, 0], ["La", "1g", 0, 0.5, 0.5], ["Ni", "1d", 0.5, 0, 0.5], ["Ni", "1f", 0.5, 0.5, 0], ["Ni", "2q", 0, 0, 0.3302], ["Ni", "2r", 0, 0.5, 0.1637], ["Ni", "4v", 0.5, 0.2486, 0.2468]], "relaxed_in": "r²SCAN", "starting_structure": "a calculated one from the Alexandria database"}, "ground_state": {"method": "r²SCAN", "program": "our DFT code", "energy_above_hull_meV_per_atom": 1, "magnetic_order": "ferromagnetic"}, "notes_on_the_results": {"notes": ["The gradient at Ni1, Ni2, Ni3, Ni4 and Ni5 is less sure than the known error says. In our repeats of gradients over 0.3 × 10²¹ V/m² that passed our other checks, our DFT code's and VASP's sizes differed by over a quarter at 17 of 48 sites of Ni and 12 of 44 of Ir, against 4% of all others.", "At Ca, Ni1, Ni2, Ni3, Ni4 and Ni5, a coarser mesh of k-points may change the gradient by up to a quarter, or by 0.04 × 10²¹ V/m² where it is small."]}, "run_times": {"this_property": ["Our DFT code, r²SCAN single point with electric field gradients, 2 runs (12 atoms, spin-polarised): 36 s (504 k-points) and 77 s (1,188 k-points) on 16 vCPUs (AMD EPYC)."]}}